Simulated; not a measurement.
{"formula": "Fe2IrPd", "space_group": "P4/mmm", "property": "altermagnetism and spin splitting", "method": {"name": "r²SCAN", "program": "dft", "known_error": "Its classing of a given order agreed with a second analysis for all 137 antiferromagnets in our tests, so it is as sure as the calculated order and structure."}, "notes": ["The values leave out spin–orbit coupling.", "The remaining notes are on the crystal's structure and ground state.", "r²SCAN puts the magnetic metals Cr, Fe and Co too low in energy beside many of their compounds, so one that has been made can seem unstable, most of all where that element is among its competing phases.", "r²SCAN can give a metal moments that are too large, or that the real one lacks, and can choose the wrong order."], "structure": {"cell": {"a": 2.793, "c": 6.956}, "sites": [["Fe", "2g", 0, 0, 0.2414], ["Ir", "1c", 0.5, 0.5, 0], ["Pd", "1d", 0.5, 0.5, 0.5]], "relaxed_in": "r²SCAN", "starting_structure": "a calculated one from the Alexandria database"}, "values": {"is_altermagnet": false, "largest_spin_moment_within_a_sphere_μB": 3.29}, "ground_state": {"method": "r²SCAN", "program": "dft", "energy_above_hull_meV_per_atom": 13, "magnetic_order": "antiferromagnetic"}, "notes_on_the_results": {"notes": ["In the calculated order, spins are opposed in all of the Fe–Fe pairs at 2.79 Å and in all at 3.36 Å. The real crystal's pattern can be another.", "It isn't an altermagnet, since a translation takes one spin's atoms to the other's, which makes the two spins' bands the same at every k-point. None of the orders that were searched is one."]}}